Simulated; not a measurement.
{"formula": "NaMn3Cl8", "space_group": "C2/m", "property": "one free layer's structure and bands, and the energy to peel it off the crystal", "method": {"name": "r²SCAN+U+rVV10 (U = 1.7 eV on Mn), with HSE06 for the gap that is marked so", "program": "dft", "known_error": "Layers with moments or a Hubbard U are all but untested against measurement, and in our tests of r²SCAN+rVV10 on others its exfoliation energies lay within the wide scatter of measurements for three crystals and 35% under the one measurement for a fourth, the gaps of 11 monolayers were on average a fifth narrower than tunnelling spectra give on a substrate (which itself narrows them), and the ionisation energies of three dichalcogenides were within 0.15 eV of the usual values on a substrate, so that with the narrow gaps their affinities came out 0.4 to 0.6 eV too large, while wide-gap BN's ionisation energy was 1.5 eV too small. Those tests were all without HSE06."}, "notes": ["Here k is in the reciprocal vectors of the layer's cell.", "The layer's gap and levels depend on the Hubbard U, and on the program: in our tests on three such layers, two programs' gaps differed by 0.03 to 0.5 eV.", "The layer's values leave out spin–orbit coupling.", "The free layer keeps the order of spins that it has within the crystal, and no other was tried.", "The shortest contact between the crystal's layers is Cl–Cl.", "The layer was relaxed with about 14 Å of vacuum between its images, keeping its symmetry, and wasn't tested for distortions or unstable vibrations. Its cell is converged to about 0.3% by its stress, with any steps made between relaxations in fixed cells.", "The space group and the ground state are the bulk crystal's, as are the sizes of the errors in the later notes, though their warnings about the method hold for the layer too.", "The remaining notes are on the crystal's structure and ground state.", "r²SCAN+U+rVV10 can choose the wrong magnetic order, or give one to a crystal that really has none."], "caution": "Some of these results are doubtful; see the notes after them.", "structure": {"free_layer": {"layer_group_in_its_standard_setting": "c2/m11", "cell": {"a": 7.423, "b": 7.47, "gamma": 119.79}, "columns": ["element", "x", "y", "height_Å", "moment_within_its_sphere_μB"], "atoms": [["Na", 0.0, 0.0, 0.0, 0.0], ["Mn", 0.0, 0.5, 0.0, 4.47], ["Mn", 0.5, 0.0, 0.0, 3.82], ["Mn", 0.5, 0.5, 0.0, 4.47], ["Cl", 0.328, 0.656, -1.445, 0.09], ["Cl", 0.8231, 0.6461, -1.364, 0.05], ["Cl", 0.3601, 0.1541, -1.345, -0.03], ["Cl", 0.794, 0.1541, -1.345, -0.03], ["Cl", 0.206, 0.8459, 1.345, -0.03], ["Cl", 0.6399, 0.8459, 1.345, -0.03], ["Cl", 0.1769, 0.3539, 1.364, 0.05], ["Cl", 0.672, 0.344, 1.445, 0.09]], "relaxed_in": "r²SCAN+U+rVV10 (U = 1.7 eV on Mn)"}, "bulk_crystal": {"cell": {"a": 12.965, "b": 7.423, "c": 7.091, "beta": 125.74}, "sites": [["Na", "2a", 0, 0, 0], ["Mn", "2b", 0, 0.5, 0], ["Mn", "4e", 0.25, 0.25, 0], ["Cl", "4i", 0.2515, 0, 0.2338], ["Cl", "4i", 0.2468, 0, 0.7475], ["Cl", "8j", 0.0034, 0.2819, 0.7667]], "relaxed_in": "r²SCAN+U+rVV10 (U = 1.7 eV on Mn)", "starting_structure": "a calculated one from the Alexandria database"}}, "values": {"exfoliation_energy_meV_per_Å2": 11.5, "exfoliation_energy_meV_per_atom": 46, "exfoliation_energy_from_a_better_stacking_meV_per_Å2": 11.9, "layer_band_gap_eV": 0.14, "layer_gap_is_direct": false, "layer_least_direct_gap_within_one_spin_eV": 0.26, "layer_valence_top_at": "k = (0, 0.5)", "layer_conduction_bottom_at": "a point near k = (0.54, −0.27)", "layer_band_gap_hse06_eV": 1.12, "layer_ionisation_energy_eV": 7.1, "layer_electron_affinity_eV": 6.96, "layer_magnetic_order": "ferromagnetic", "layer_net_moment_μB_per_formula_unit": 14.0, "layer_thickness_between_outermost_nuclei_Å": 2.89, "layer_strain_when_freed_percent": 0.0, "layer_spacing_in_the_crystal_Å": 5.76, "shortest_contact_between_layers_Å": 3.63}, "ground_state": {"method": "r²SCAN+U+rVV10", "program": "dft", "energy_above_hull_meV_per_atom": 20, "magnetic_order": "ferromagnetic", "kind_of_order_is_decided_in_this_method": false}, "notes_on_the_results": {"notes": ["By an estimate from runs of rigid layers, the crystal would gain 0.5 meV/Å² by sliding its layers to another stacking.", "Where the edges lie is less sure than the gap, since other valleys may come close.", "In HSE06, by the DFT code, at the same positions and without spin–orbit coupling, the layer's gap is 1.12 eV. The crystal's gap in HSE06 is 0.85 eV.", "Its electrons with a Hubbard U keep the orbitals that they fill in the crystal.", "The remaining notes are on the crystal's structure and ground state.", "The magnetic order is undecided, since the lowest states are too close to rank with confidence.", "The crystal comes out as a metal with its U, which suits insulators: a U favours moments, and an order of charges or orbitals that would open a gap can be missed."]}, "run_times": {"this_property": ["r²SCAN+U+rVV10 single point, 9 runs (12 atoms, spin-polarised): from 21 s (25 k-points, cell with vacuum) to 94 s (768 k-points) on 16 vCPUs (AMD EPYC), summing to 8.4 min.", "r²SCAN+U+rVV10 relaxation in a fixed cell, 3 runs (12 atoms, 64 k-points, spin-polarised, cell with vacuum): from 60 s (6 steps) to 81 s (5 steps) on 16 vCPUs (AMD EPYC), summing to 3.4 min.", "r²SCAN+U+rVV10 single point with band energies, 2 runs (12 atoms, 25 k-points, spin-polarised, cell with vacuum): 62 s (bands at 75 k-points) and 66 s (bands at 46 k-points) on 16 vCPUs (AMD EPYC).", "HSE06 single point with band energies (12 atoms, 9 k-points, bands at 3 k-points, spin-polarised, cell with vacuum): 27 s on 32 vCPUs (Intel Xeon).", "HSE06 single point with band energies, 2 runs (12 atoms, 60 k-points, bands at 2 k-points, spin-polarised): 37 to 50 s each on 16 vCPUs (AMD EPYC).", "PBEsol+U single point, 2 runs (12 atoms, 2×2×2 k-mesh, spin-polarised): 7 s each on 4 vCPUs (AMD EPYC).", "PBEsol+U search for the lowest filling of the orbitals (12 atoms, 2×2×2 k-mesh, spin-polarised, light settings): 19 s on 4 vCPUs (AMD EPYC).", "Together these used 4.4 vCPU-hours."]}}